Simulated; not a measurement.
{"formula": "Sr2InTaO6", "space_group": "I4/m", "property": "point defect", "of": {"defect": "Mg on In's site"}, "method": {"name": "r²SCAN supercell at one k-point, searched from several starting structures in PBEsol, relaxed in VASP, given its energies by single points in our DFT code, corrected for its size, and set against HSE06's band edges", "program": "VASP 6.6.1 for the supercells' structures, with our DFT code for their energies, our DFT code for the band edges and the permittivity, and pydefect 0.10.1 for the correction", "known_error": "Twenty-four acceptors' levels were 0.26 eV from measured ones on average, and mostly too deep, and localised holes were up to 0.8 eV too deep; formation energies were 0.5 eV off for Schottky and Frenkel pairs, nearly all in halides, and a like calculation of neutral oxygen vacancies was 0.8 eV off. All those tests but the oxygen vacancies' had VASP's energies for the supercells, and not our DFT code's. The cells weren't relaxed again in our DFT code, which would usually change the energies only slightly. A capture's relaxation and emission peak are more sensitive to that."}, "notes": ["Charges from +3 to −1 were calculated, in a supercell of 60 atoms whose images lie 9.9 Å apart. There, at one mean-value k-point, away from Γ, VASP relaxed 15 defect structures with PBEsol, and then, with r²SCAN, the best at each charge that the defect held. A relaxation stops, often at its first step in the second functional, once it is predicted to gain under 4 meV more in the first or 8 meV in the second, and that gain is counted. One that runs out of steps may have up to 50 meV left. The size correction (after Kumagai and Oba) uses a static permittivity of 20 to 28 by axis.", "The remaining notes are on the crystal's structure and ground state.", "A real form can lie above another if it is made at high pressure or temperature. DFT can also misrank two forms, as r²SCAN puts rutile above anatase, and hcp Co above bcc.", "In a wide-gap oxide of Ti, V, Nb, Ta, Mo or W, the gap in r²SCAN is typically 0 to 15% below the measured edge of absorption, by our tests."], "caution": "Some of these results are doubtful; see the notes after them.", "values": {"host_band_gap_eV": 5.9, "stable_charges": [1, 0, -1], "further_charges_may_be_stable": true, "transition_levels": [{"charges": "+1/0", "above_valence_band_eV": null, "below_conduction_band_eV": null}, {"charges": "0/-1", "above_valence_band_eV": 1.02, "below_conduction_band_eV": 4.88, "kind": "hole localised at the defect"}], "formation_energy_with_fermi_level_at_valence_band_top_eV": {"+1": null, "0": 1.35, "-1": 2.36}, "formation_energy_with_fermi_level_in_mid_gap_eV": -0.58, "growth_for_these_energies": {"favours_the_defect": "most", "chemical_potentials_from_elements_at_0_K_eV": {"Mg": -4.97, "In": -3.22}, "in_equilibrium_with": ["O₂ gas at 1000 K and 1 bar", "solid SrIn₂O₄ from the Materials Project", "solid SrO from the Materials Project", "solid Sr₃MgTa₂O₉ from our own calculations"]}, "unpaired_electrons": {"+1": null, "0": 1, "-1": 0}, "capture_of_a_carrier": {"charge_before": 0, "captures": "electron", "zero_phonon_line_eV": 4.88, "relaxation_energy_eV": 1.25, "mean_phonon_energy_meV": 50, "huang_rhys_factor": 25.0, "classical_barrier_to_nonradiative_capture_eV": 2.63, "emission_peak_if_radiative_eV": 3.63, "emission_width_at_300_K_eV": 0.68}}, "structure": {"cell": {"a": 5.707, "c": 8.248}, "sites": [["Sr", "4d", 0, 0.5, 0.25], ["In", "2a", 0, 0, 0], ["Ta", "2b", 0, 0, 0.5], ["O", "4e", 0, 0, 0.2596], ["O", "8h", 0.2063, 0.3144, 0]], "relaxed_in": "r²SCAN", "starting_structure": "a calculated one from the Materials Project"}, "ground_state": {"method": "r²SCAN", "program": "our DFT code", "energy_above_hull_meV_per_atom": 7, "magnetic_order": "none"}, "notes_on_the_results": {"notes": ["The perfect crystal gains by a distortion that a defect or a carrier set off in another calculation, so it is probably unstable at 0 K, and these numbers are for the undistorted form.", "Aligned by the mean electrostatic potential, HSE06's valence-band top lies 0.75 eV below r²SCAN's, and its conduction-band bottom 0.31 eV above r²SCAN's, whose gap is 4.84 eV with the supercell's settings. These values leave out spin–orbit coupling, which narrows the ground state's gap by 0.04 eV. Unless it is said below, a deep level stays put while those edges move, so its depth changes by that edge's shift.", "The formation energies and levels are from single points in our DFT code with r²SCAN, at the same k-point, on the structures that VASP relaxed: the perfect cell's and the defect's at charges of +3, +2, +1, 0 and −1, and also as the trapped hole distorts it. The elements' energies are our DFT code's too, as the chemical potentials are. The structures, the spins, the orbitals that decide which states count and the relaxation that follows a capture are VASP's. So are r²SCAN's own gap and band edges above, and the energy by which the perfect crystal traps a carrier, which therefore compares only roughly with the energies here.", "The level (+1/0) isn't settled, since if the localised hole comes out too deep, it comes out too near the valence band. At the level (0/−1) the hole is localised on a single O (one with 1 Mg, 4 Sr and 1 Ta neighbours). Its energy is taken from the orbital that it empties, in the distorted cell with that orbital filled, since r²SCAN would spread it out, and moves with the valence-band top from r²SCAN to HSE06.", "At a charge of −1, it has 6 O at 2.10 to 2.12 Å, where In had 6 O at 2.14 Å. At a charge of +1, it has 6 O at 1.96 to 2.17 Å, where In had 6 O at 2.14 Å, and one O atom has moved 1.0 Å off its site, and two O have formed a bond of 1.54 Å. At a charge of 0 the defect has the localised hole. 73% of its orbital is on one O, with 10% on another O nearby. The first O's bond to Ta, of 1.97 Å, lengthens by 0.20 Å, its bond to Mg, of 2.11 Å, hardly changes, and its 4 bonds to Sr, of 2.57 to 3.12 Å, change by between −0.03 and +0.14 Å.", "At a charge of 0 the defect can capture an electron from the conduction-band bottom, which frees 4.88 eV. The atoms then move, by 3.2 amu^½ Å in mass-weighted distance, and give 1.25 eV to phonons, so the emission peaks at 3.63 eV. Of that relaxation, 0.43 eV is the correction for the cell's size, mostly for the ions' polarisation beyond it. The motion and its forces are only those within the cell. By the forces that set off that motion, the phonons' mean energy is 50 meV, and so the Huang–Rhys factor is 25. That makes the band 0.59 eV wide at half its height in the cold, and 0.68 eV at 300 K. The two states' parabolas cross 2.6 eV up, which is the classical barrier to capture without light. Any error in HSE06's gap passes into these energies. Stiff modes rule the phonons' mean energy, so the Huang–Rhys factor is a lower bound. The electron is taken from its band's edge, though by this method it first traps itself in this crystal, by 0.48 eV, which would lower the zero-phonon line by as much. In our tests in GaN, this method's emission peaks were 0.15 to 0.9 eV too low.", "A state at a charge of +2 isn't counted, since this method can't put a further, loosely held hole on the same footing as the trapped first one.", "By this method a hole also traps itself in the perfect crystal, by 0.67 eV, so no more than the rest of its depth binds it to the defect.", "O₂ is taken as no richer than at 1000 K and 1 bar, and all else is at 0 K. With the Fermi level less than 3.53 eV below the conduction-band bottom its energy is below zero, so it would form until it had pushed the Fermi level back.", "The charge 0 is stable by only 0.16 eV, which is within this method's error, so it may not be stable at all. This Mg has no valence electron left to give once the defect's charge is −1, so at +1 the further holes are on the host's atoms. Only the nearest neighbours are listed, so longer bonds may be left out. In such a compound of Ta, HSE06's gap may be too wide as well as too narrow, and the levels' depths err with it. The edges' error also passes into the formation energies of charged states, and of those with a shallow or localised carrier.", "With two or more holes, this defect may have a lower structure than the search found, since two O atoms can then bond, and not every pair was tried. So the values that this is likeliest to change aren't given, and the others are for the structures that were found.", "At one or more charges, the potentials at the distant atoms, on which the correction for the supercell's size is aligned, disagree among themselves. So that correction is unusually uncertain there, and the values that it's likeliest to spoil aren't given.", "The remaining notes are on the crystal's structure and ground state.", "The crystal lies 7 meV per atom above another structure of this formula, a measured one (COD 1544359) in space group P2_1/c."]}, "run_times": {"this_property": ["Our DFT code, HSE06 single point with band energies (10 atoms, 4×4×4 k-mesh, bands at 3 k-points): 43 s on 16 vCPUs (AMD EPYC).", "Our DFT code, r²SCAN single point with band energies (10 atoms, 5×5×5 k-mesh, bands at 4 k-points): 7 s on 4 vCPUs (AMD EPYC).", "Our DFT code, r²SCAN DFPT Γ-point phonons, permittivity and Born charges with their ground state (10 atoms, 4×4×4 k-mesh, further k-points of its own for the field's response): 16 s on 16 vCPUs (AMD EPYC).", "pydefect, finite-size charge corrections, 24 runs: 2 to 3 s each on 4 vCPUs (AMD EPYC), summing to 70 s.", "Our DFT code, r²SCAN single point, 7 runs (60 atoms, 1 k-point): from 17 s (charged cell) to 46 s (spin-polarised) on 4 vCPUs (Intel Xeon), summing to 3.0 min.", "Our DFT code, r²SCAN single point with band energies (10 atoms, 5×5×5 k-mesh, bands at 16 k-points): 8 s on 4 vCPUs (Intel Xeon).", "Its runs, timed or not, include those on the perfect crystal, and any on an element, but not those behind its hull of competing phases."]}}